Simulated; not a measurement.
{"formula": "Cr2VO5", "space_group": "I4_1/amd", "property": "band gap and magnetic moments under pressure", "method": {"name": "r²SCAN+U (U = 1 eV on Cr and 1 eV on V), from cells of slightly less and more volume with the shape and atoms relaxed, at 0 K", "program": "dft", "known_error": "In our tests of r²SCAN on nine mostly stiff crystals without moments, the gap's dE/d ln V was on average 1.0 eV from the measured one and its dE/dP 7 meV per GPa, though a soft crystal's error per GPa can be many times that, and those tests say nothing of a magnet's slopes."}, "notes": ["The remaining notes are on the crystal's structure and ground state.", "In our tests on oxides, the gap in r²SCAN with a U missed measured ones by 0.5 eV on average, and was about as often too wide as too narrow.", "r²SCAN+U can choose the wrong magnetic order, or give one to a crystal that really has none."], "caution": "Some of these results are doubtful; see the notes after them.", "values": {"gap_slope_with_pressure_meV_per_GPa": -4.5, "gap_slope_with_log_volume_eV": 0.79, "least_direct_gap_slope_with_log_volume_eV": 0.79, "log_moment_slope_with_log_volume": 0.24, "hydrostatic_bulk_modulus_GPa": 176}, "structure": {"origin_choice": 2, "cell": {"a": 5.506, "c": 12.516}, "sites": [["Cr", "8c", 0, 0, 1], ["V", "4b", 0, 0.25, 0.375], ["O", "4a", 0, 0.75, 0.125], ["O", "16h", 0, 0.0191, 0.7013]], "relaxed_in": "r²SCAN+U (U = 1 eV on Cr and 1 eV on V)", "starting_structure": "a calculated one from the Alexandria database"}, "ground_state": {"method": "r²SCAN+U", "program": "dft", "energy_above_hull_meV_per_atom": 84, "band_gap_eV": 0.77, "magnetic_order": "ferromagnetic"}, "notes_on_the_results": {"notes": ["With 2% less and more volume (steps of 0.02 in ln V), and the shape and atoms relaxed, in the same magnetic order, the pressure changes by +3.65 and −3.38 GPa, which is a bulk modulus of 176 GPa. Each 1% of volume changes a by 0.21% and c by 0.58%.", "The r²SCAN+U gap changes by −16 meV when squeezed and by +15 meV when stretched, so dE/d ln V is 0.79 eV and dE/dP is −4.5 meV per GPa.", "The gap stays direct, so the least direct gap has nearly the same slope.", "The integral of the spin density's size, which is 0.94 μB per atom, changes by −0.47% when squeezed and by +0.50% when stretched, so d ln m/d ln V is 0.24. The net moment doesn't change.", "A slope of under 1 eV in the volume is within the method's error, so even its sign is unsure.", "The remaining notes are on the crystal's structure and ground state.", "The gap depends on the magnetic order: on the k-points of the final runs in r²SCAN+U, an order with opposed spins at +12.9 meV per Cr or V atom has a gap about 0.4 eV wider than the given order's."]}, "run_times": {"this_property": ["r²SCAN+U relaxation in a fixed cell, 5 runs (16 atoms, 200 k-points, spin-polarised): from 11 s (2 steps) to 16 s (3 steps) on 16 vCPUs (AMD EPYC), summing to 67 s.", "r²SCAN+U single point with band energies, 3 runs (16 atoms, 200 k-points, spin-polarised): from 12 s (bands at 41 k-points) to 12 s (bands at 40 k-points) on 16 vCPUs (AMD EPYC), summing to 36 s.", "Together these used 27 vCPU-minutes."]}}